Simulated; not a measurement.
{"formula": "Nb4NiSi", "space_group": "P4/mcc", "property": "plasma frequency and Fermi velocity", "method": {"name": "r²SCAN", "program": "The DFT code and BoltzTraP2 26.3.1", "known_error": "In our tests on 28 metals, its plasma frequencies missed the measured ones by 13% in the median and were mostly too high, most of all in the magnets Fe and FeSn, at 1.7 and 2.6 times the measured."}, "notes": ["BoltzTraP2 interpolated the bands from 1768 irreducible k-points. The sums over the Fermi surface are at 300 K, without spin–orbit coupling. The plasma frequency is Drude's, unscreened. All electrons are taken to have one mean free path λ, which isn't calculated. Correlations that make electrons heavier are left out.", "The remaining notes are on the crystal's structure and ground state.", "A real form can lie above another if it is made at high pressure or temperature. DFT can also misrank two forms, as r²SCAN puts rutile above anatase, and hcp Co above bcc."], "caution": "The crystal's structure or ground state is in some doubt; see the notes after the results.", "values": {"plasma_frequency_eV": 2.71, "rms_fermi_velocity_1e5_m_per_s": 2.25, "resistivity_times_mean_free_path_1e-16_ohm_m2": 16.2, "lowest_plasma_frequency_eV": 2.27, "highest_plasma_frequency_eV": 3.43, "resistivity_times_mean_free_path_along_best_axis_1e-16_ohm_m2": 10.6, "resistivity_times_mean_free_path_along_worst_axis_1e-16_ohm_m2": 22.0}, "structure": {"cell": {"a": 6.218, "c": 4.947}, "sites": [["Nb", "8m", 0.155, 0.3364, 0], ["Ni", "2a", 0, 0, 0.25], ["Si", "2c", 0.5, 0.5, 0.25]], "relaxed_in": "r²SCAN", "starting_structure": "a calculated one from the Materials Project"}, "ground_state": {"method": "r²SCAN", "program": "dft", "energy_above_hull_meV_per_atom": 50, "magnetic_order": "none"}, "notes_on_the_results": {"notes": ["The plasma frequency is 2.27 eV in the ab plane and 3.43 along c, with a root mean square of 2.71.", "The resistivity times λ is 22.0 × 10⁻¹⁶ Ω m² in the ab plane and 10.6 along c, with a harmonic mean of 16.2.", "The remaining notes are on the crystal's structure and ground state.", "The crystal lies 50 meV per atom above another structure of this formula, one from our own calculations in space group P4/nbm."]}, "run_times": {"this_property": ["r²SCAN single point with band energies (12 atoms, 250 k-points, bands at 54 k-points): 30 s on 4 vCPUs (Intel Xeon).", "r²SCAN single point with band energies, 9 runs (12 atoms, 250 k-points): from 10 s (bands at 120 k-points) to 72 s (bands at 884 k-points) on 16 vCPUs, summing to 4.0 min.", "BoltzTraP2, band interpolation and Boltzmann transport, 5 runs (12 atoms, 9 bands): from 3 s (54 irreducible k-points) to 21 s (1,768 irreducible k-points) on 4 vCPUs (Intel Xeon), summing to 38 s.", "Together these used 69 vCPU-minutes."]}}